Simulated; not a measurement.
{"formula": "Mg3WN4", "space_group": "Pmn2_1", "property": "surface energy and band edges", "of": {"face": "(0 1 0)", "termination": "Mg2N2, with MgWN at 0.92 Å beneath it as cut"}, "method": {"name": "r²SCAN on a slab, with HSE06 for the band edges that are marked so", "program": "dft", "known_error": "In our tests on ten faces, ionisation energies were on average 0.4 eV off in HSE06 and 0.8 in r²SCAN, and up to 1.1 and 1.7 too low (MgO), and seven faces' affinities 0.3 and 0.4 eV off on average, and up to 0.9 and 1.2; the surface energy is untested."}, "notes": ["The band edges are the crystal's own, and leave out the face's states in the gap.", "The cut breaks 11.3 Mg–N (2.08 Å) bonds per nm², for the two new faces together.", "The slab is bare and stoichiometric. A learned potential (PET-OMat) chose its cut and starting positions, from which r²SCAN relaxed it, with its middle held. A reconstruction may have been missed.", "The values leave out spin–orbit coupling.", "The remaining notes are on the crystal's structure and ground state.", "The gap in r²SCAN is typically 20 to 30% too narrow, by our tests."], "structure": {"cell": {"a": 6.734, "b": 5.821, "c": 5.243}, "sites": [["Mg", "2a", 0, 0.1622, 0], ["Mg", "4b", 0.2477, 0.3312, 0.4994], ["W", "2a", 0, 0.8295, 0.4911], ["N", "2a", 0, 0.1361, 0.5978], ["N", "2a", 0, 0.8271, 0.1378], ["N", "4b", 0.2308, 0.6772, 0.5986]], "relaxed_in": "r²SCAN", "starting_structure": "a calculated one from the Open Quantum Materials Database", "slab": {"atoms": 48, "thickness_A": 17.5, "surface_cell": {"a": 5.24, "b": 6.73, "gamma": 90.0}}}, "values": {"surface_energy_J_per_m2": 1.23, "ionisation_energy_eV": 5.15, "electron_affinity_eV": 1.03, "ionisation_energy_hse06_eV": 5.62, "electron_affinity_hse06_eV": 0.79, "gap_at_face_eV": 3.06, "filled_surface_states_above_valence_top_eV": 0.37, "empty_surface_states_below_conduction_bottom_eV": 0.69, "tensile_surface_stress_averaged_over_directions_N_per_m": -0.8, "outer_atoms_move_out_from_slab_middle_A": {"N": -0.06, "Mg": -0.23}}, "ground_state": {"method": "r²SCAN", "program": "dft", "energy_above_hull_meV_per_atom": 0, "magnetic_order": "none"}, "run_times": {"this_property": ["The learned potential PET-OMat, first guess at the structure, which DFT may not use (16 atoms): 6 s on 4 vCPUs (AMD EPYC).", "The learned potential PET-OMat, screening and relaxations of candidate slabs, 3 runs (at most 128 atoms): from 1.7 min (1 face) to 8.8 min (13 faces) on 16 vCPUs (AMD EPYC), summing to 12 min.", "r²SCAN relaxation in a fixed cell (32 atoms, 12 k-points, cell with vacuum, 4 steps): 38 s on 4 vCPUs (Intel Xeon 6975P-C).", "r²SCAN relaxation in a fixed cell, 6 runs (cell with vacuum): from 15 s (32 atoms, 9 k-points, 5 steps) to 83 s (48 atoms, 42 k-points, 4 steps) on 16 vCPUs, summing to 4.2 min.", "r²SCAN single point, 10 runs: from 14 s (16 atoms, 60 k-points) to 2.1 min (48 atoms, 12 k-points, cell with vacuum) on 4 vCPUs, summing to 8.0 min.", "r²SCAN single point, 6 runs: from 22 s (32 atoms, 25 k-points, cell with vacuum) to 1.8 min (48 atoms, 90 k-points, cell with vacuum) on 16 vCPUs (AMD EPYC), summing to 5.5 min.", "r²SCAN single point with band energies, 3 runs (bands at 22 k-points, cell with vacuum): from 46 s (48 atoms, 12 k-points) to 2.0 min (48 atoms, 90 k-points) on 16 vCPUs (AMD EPYC), summing to 4.2 min.", "r²SCAN single point with band energies (16 atoms, 36 k-points, bands at 1 k-point): 29 s on 4 vCPUs (Intel Xeon).", "HSE06 single point with band energies (16 atoms, 36 k-points, bands at 8 k-points): 28 s on 16 vCPUs (Intel Xeon).", "HSE06 single point, 3 runs (cell with vacuum): from 2.7 min (32 atoms, 6 k-points) to 12 min (48 atoms, 6 k-points) on 16 vCPUs (AMD EPYC), summing to 24 min.", "Together these used 14 vCPU-hours.", "These runs were for 3 cuts of its faces together."]}}